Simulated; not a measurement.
{"formula": "Bi6O8S", "space_group": "R-3", "property": "elastic stiffness", "method": {"name": "r²SCAN, from the stresses under strains of about 1% with the atoms relaxed, at 0 K", "program": "dft", "known_error": "In our tests of r²SCAN on semiconductors and insulators without moments, the bulk modulus was typically 6% from the measured one (167 crystals), and the shear modulus 4%, mostly too high (57)."}, "notes": ["The constants are the independent ones, in Voigt's notation, with x along a and y in the plane of a and b.", "The first three moduli are a polycrystal's, as Hill's means of Reuss's and Voigt's bounds, and they give the sound speeds and the Debye temperature. The hydrostatic bulk modulus is a single crystal's, in the limit of zero pressure. The minimum conductivity is Cahill's estimate of what vibrations alone would carry in the same solid fully disordered, at high temperature, and isn't the crystal's.", "An elastically stable crystal can still have unstable vibrations.", "The values leave out spin–orbit coupling.", "The remaining notes are on the crystal's structure and ground state.", "With spin–orbit coupling a gap in r²SCAN is usually too narrow, so it needn't be nearer the real one than the gap without."], "caution": "The crystal's structure or ground state is in some doubt; see the notes after the results.", "values": {"bulk_modulus_GPa": 18.0, "shear_modulus_GPa": 22.2, "young_modulus_GPa": 47.2, "poisson_ratio": 0.06, "elastically_stable": true, "elastic_constants_GPa": {"C11": 57.7, "C12": -6.6, "C13": 3.0, "C33": 47.8, "C44": 15.6, "C14": -3.2, "C15": 0.5}, "density_g_per_cm3": 8.37, "hydrostatic_bulk_modulus_GPa": 18.0, "bulk_modulus_bounds_GPa": [18.0, 18.0], "shear_modulus_bounds_GPa": [20.9, 23.6], "universal_anisotropy_index": 0.65, "bulk_over_shear_modulus": 0.81, "young_moduli_along_x_y_z_GPa": [56.2, 56.2, 47.4], "linear_compressibilities_along_x_y_z_per_TPa": [18.5, 18.5, 18.6], "longitudinal_sound_speed_km_per_s": 2.38, "transverse_sound_speed_km_per_s": 1.63, "mean_sound_speed_km_per_s": 1.78, "debye_temperature_K": 199, "minimum_lattice_thermal_conductivity_W_per_m_K": 0.45}, "structure": {"cell": {"a": 6.886, "c": 20.486}, "sites": [["Bi", "18f", 0.0004, 0.3203, 0.428], ["O", "6c", 0, 0, 0.404], ["O", "18f", 0.0528, 0.6417, 0.8002], ["S", "3a", 0, 0, 0]], "relaxed_in": "r²SCAN", "starting_structure": "a calculated one from the Alexandria database"}, "ground_state": {"method": "r²SCAN", "program": "dft", "energy_above_hull_meV_per_atom": 26, "magnetic_order": "none"}, "notes_on_the_results": {"notes": ["The remaining notes are on the crystal's structure and ground state.", "The crystal's relaxation moved far from the starting structure.", "Without spin–orbit coupling, a wide gap in r²SCAN of an oxide of Bi is typically within about 10% of the measured edge of absorption."]}, "run_times": {"this_property": ["r²SCAN relaxation in a fixed cell for the elastic constants, 5 runs (15 atoms, 81 k-points): from 7 s (1 step) to 61 s (6 steps) on 16 vCPUs, summing to 3.3 min."]}}